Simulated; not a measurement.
{"formula": "Sr4FePtO8", "space_group": "Cmmm", "property": "relaxed structure and formation energy", "method": {"name": "r²SCAN+U (U = 2.5 eV on Fe)", "program": "our DFT code", "known_error": "On oxides and halides with a U in our tests, it missed measured formation enthalpies by 0.03 eV per atom and volumes by 1% on average. Its competing phases and elements may have used any of our builds. Put on one zero, their energies agreed within 0.13 meV per atom in nine of ten, but about one magnetic run in fifty ended in another state."}, "notes": ["A learned potential took the relaxation's first steps, and DFT finished it. No distortion of lower symmetry was looked for, except any that an order of spins or orbitals brings, so the crystal may be unstable against one.", "The values with spin–orbit coupling rest on a further run, with no atom moved and the spins started along c. All the others leave it out. In our tests on six compounds, our DFT code and VASP differed by 0.01 eV per atom on average in the coupling's effect on the formation energy.", "The hull is built from a list of measured and predicted phases of these elements, in the same method. Most of those were relaxed by a learned potential and then loosely by DFT, which in a few left the potential's cell as it was.", "The energies of the metals with a U, and of O₂, F₂ and Cl₂, each have a shift that is fitted to measured formation enthalpies.", "The states at the Fermi level are averaged over about 0.1 eV.", "A label such as Sr1 counts that element's sites, in the structure's order.", "The formation energy is relative to fcc Sr (ferromagnetic in r²SCAN, unlike the real metal; the moments lower that metal by about 8 meV per Sr atom), Fe's fitted energy, fcc Pt and O₂'s fitted energy.", "Our list of phases has no other structure of this formula, so none was compared.", "r²SCAN+U can choose the wrong magnetic order, or give one to a crystal that really has none."], "caution": "Some of these results are doubtful; see the notes after them.", "values": {"formation_energy_eV_per_atom": -2.357, "energy_above_hull_meV_per_atom": 6, "band_gap_eV": 0.0, "states_at_fermi_level_per_eV_per_atom": 0.4, "unenhanced_sommerfeld_coefficient_mJ_per_K2_per_mol_of_atoms": 0.94, "density_g_per_cm3": 6.31, "volume_Å3_per_atom": 13.71, "magnetic_order": "ferromagnetic", "kind_of_order_is_decided_in_this_method": false, "net_moment_μB_per_formula_unit": 4.91, "formation_energy_with_spin_orbit_eV_per_atom": -2.368, "band_gap_with_spin_orbit_eV": 0.0, "states_at_fermi_level_with_spin_orbit_per_eV_per_atom": 0.49, "dimensions_of_bonding": 3, "is_polar": false, "nearest_neighbours_Å": {"Fe–O": 1.95, "Pt–O": 1.97, "Sr–O": 2.42}, "neighbours": {"Sr1 and Sr2": "9 O at 2.42 to 2.79 Å", "Fe": "6 O (4 at 1.95 and 2 at 1.97 Å) [FeO₆ octahedron]", "Pt": "6 O (4 at 1.97 and 2 at 2.03 Å) [PtO₆ octahedron]", "O1": "1 Fe at 1.97 Å and 5 Sr (1 at 2.48 and 4 at 2.78 Å)", "O2": "1 Pt at 2.03 Å and 5 Sr (1 at 2.42 and 4 at 2.79 Å)", "O3": "1 Fe at 1.95 Å, 1 Pt at 1.97 Å (Fe–O–Pt 180°) and 4 Sr (2 at 2.65 and 2 at 2.66 Å)"}, "shortest_distances_of_other_pairs_Å": {"Sr–Pt": 3.3, "Sr–Fe": 3.3, "Sr–Sr": 3.56, "Fe–Pt": 3.92}, "lowest_mixture_of_other_formulas": [{"formula": "Sr4PtO6", "space_group": "R-3c", "share_of_atoms": 0.436, "formation_energy_eV_per_atom": -2.569, "structure_is_from": "the Materials Project"}, {"formula": "Sr4Fe3O10", "space_group": "I4/mmm", "share_of_atoms": 0.405, "formation_energy_eV_per_atom": -2.356, "structure_is_from": "Alexandria"}, {"formula": "SrPtO3", "space_group": "Cmcm", "share_of_atoms": 0.159, "formation_energy_eV_per_atom": -1.81, "structure_is_by_analogy": true}], "energy_above_that_mixture_meV_per_atom": 6}, "structure": {"cell": {"a": 5.547, "b": 12.468, "c": 5.552}, "sites": [["Sr", "4i", 0, 0.3561, 0], ["Sr", "4j", 0, 0.1429, 0.5], ["Fe", "2a", 0, 0, 0], ["Pt", "2c", 0.5, 0, 0.5], ["O", "4i", 0, 0.1576, 0], ["O", "4j", 0, 0.337, 0.5], ["O", "8o", 0.2489, 0, 0.2483]], "relaxed_in": "r²SCAN+U (U = 2.5 eV on Fe)", "before_relaxation": {"source": "a calculated one, made by putting other elements into a structure from the Materials Project or the Crystallography Open Database and relaxing it with the learned potential PET-OMat", "space_group": "Cmmm", "cell": {"a": 5.605, "b": 12.633, "c": 5.604}, "sites": [["Sr", "4i", 0, 0.3551, 0], ["Sr", "4j", 0, 0.1432, 0.5], ["Fe", "2a", 0, 0, 0], ["Pt", "2c", 0.5, 0, 0.5], ["O", "4i", 0, 0.1603, 0], ["O", "4j", 0, 0.3377, 0.5], ["O", "8o", 0.2503, 0, 0.2511]]}}, "notes_on_the_results": {"notes": ["Through its 9 O, Sr1 shares faces with 5 Sr, 2 Fe and 2 Pt, edges with 4 Sr, and corners with 8 Sr and 1 Fe. Through its 9 O, Sr2 shares faces with 5 Sr, 2 Fe and 2 Pt, edges with 4 Sr, and corners with 8 Sr and 1 Pt. Through its 6 O, Fe shares faces with 8 Sr, and corners with 2 Sr and 4 Pt. Through its 6 O, Pt shares faces with 8 Sr, and corners with 2 Sr and 4 Fe.", "The magnetic order is undecided, since the lowest states are too close to rank with confidence.", "Occupations of the d shells' natural orbitals, out of 1 for each spin, with U = 2.5 eV on Fe: Fe, majority 1.00 × 3, 0.97, 0.88 and minority 0.31, 0.22, 0.16, 0.15 × 2.", "The electrons with a U may settle in several states, and this is the lowest that a search found in this cell.", "Its Fermi level lies about 0.4 eV below a gap of about 0.9 eV, with 1 hole between them for every 14 atoms.", "The crystal comes out as a metal with its U, which suits insulators: a U favours moments, and an order of charges or orbitals that would open a gap can be missed."]}, "run_times": {"relaxation_and_ground_state": ["The learned potential PET-OMat, first guess at the structure, which DFT may not use (14 atoms): 15 s on 4 vCPUs (Intel Xeon).", "Our DFT code, r²SCAN+U single point, 11 runs (14 atoms): from 9 s (120 k-points, light settings) to 19 s (144 k-points, spin-polarised, light settings) on 4 vCPUs (AMD EPYC), summing to 2.7 min.", "Our DFT code, r²SCAN+U single point, 9 runs (spin-polarised): from 10 s (28 atoms, 60 k-points, light settings) to 44 s (28 atoms, 240 k-points) on 16 vCPUs (AMD EPYC), summing to 4.2 min.", "Our DFT code, r²SCAN+U search for the lowest filling of the orbitals, 2 runs (14 atoms, 3×3×3 k-mesh, spin-polarised, light settings): 10 to 15 s each on 4 vCPUs (AMD EPYC).", "Our DFT code, r²SCAN+U relaxation, 2 runs (spin-polarised): 22 s (14 atoms, 200 k-points, 7 steps) and 58 s (28 atoms, 100 k-points, 4 steps) on 16 vCPUs (AMD EPYC).", "Our DFT code, r²SCAN+U single point with band energies (14 atoms, 480 k-points, bands at 207 k-points, spin-polarised): 38 s on 16 vCPUs (AMD EPYC).", "Our DFT code, r²SCAN+U single point with density of states (14 atoms, 162 k-points, 1,296-point k-mesh for the density of states, spin-polarised): 20 s on 16 vCPUs (AMD EPYC).", "Our DFT code, r²SCAN+U+SOC single point with density of states (14 atoms, 162 k-points, 1,296-point k-mesh for the density of states): 4.5 min on 16 vCPUs (AMD EPYC).", "Together these used 3.1 vCPU-hours."]}}